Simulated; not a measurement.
{"material": "Al0.67Sc0.33N with Mg on 4.17% of the cation sites and O on 4.17% of the anion sites, stress-free", "wanted": "its permittivity, stiffness and piezoelectric constants", "series": ["Wurtzites with 2 Mg on cation sites and 2 O on anion sites, in a cell of 48 formula units, stress-free: the host changes", "Al0.67Sc0.33N with n Mg on cation sites and n O on anion sites, in a cell of 48 formula units, stress-free: the number n changes", "Al0.67Sc0.33N with 2 X on cation sites and 2 O on anion sites, in a cell of 48 formula units, stress-free: the element X changes"], "method": "Plane-wave PAW DFT in our DFT code, at 0 K, in a neutral periodic cell of 48 formula units, Al30Sc16Mg2N46O2, with a smooth cutoff centred at 570 eV (510 in HSE06). Structures were searched with the learned potential PET-MAD, and relaxed on the forces of r²SCAN+rVV10. The cations are in one fixed quasi-random arrangement. Vacancies and guest anions are on the lowest sites that a search of the stress-free phase found. The cell's a and c are relaxed, and it keeps its hexagonal shape. Values in r²SCAN, PBEsol, LDA and HSE06 are each relaxed again in that functional, on its own lattice. Gaps are between the last filled and the first empty level on four k-points that include Γ, after a search for lower electronic states. Optical permittivities and Born charges are by perturbation theory, on k-points that our DFT code refines. The ions' harmonic response, the stiffness and the Berry phases are by finite differences on the k-point (¼, ¼, ¼), and in HSE06 on those four points.", "definitions": "Permittivities are relative and at fixed strain, stiffnesses are at fixed field, and piezoelectric constants are the proper ones. All are those of one domain, with no part from moving walls, hopping defects or a change of phase. Axis 3 is c, from a cation to the anion that it bonds along c, and the tensors are averaged about it. d33f = e33/C33 and e31f = e31 − e33·C13/C33 are a clamped film's, kt² = e33²/(e33² + ε₀·ε33·C33), and the sound speed is the longitudinal one at open circuit. The effective polar frequency is that at which one vibration with all the Born charges' strength would give the ions' part of the permittivity. The shifts are means along axis 3, for a field or a strain along it, and linearity is tested only there. Coordinations are Hoppe's effective ones.", "known_errors": ["Mean errors of r²SCAN+rVV10 against measurements at room temperature, with marks that were set beforehand: undoped wurtzites' stiffness, 5% on 15 values (mark 10%); undoped wurtzites' piezoelectric constants, 17% on 6 values (mark 20%); undoped wurtzites' static permittivity, 8% on 5 values (mark 15%); AlScN's stiffness, 5% on 14 values (mark 10%) and 8% on 6 changes with doping (mark 50%); AlScN's piezoelectric constants e, 10% on 11 values (mark 20%) and 22% on 2 changes with doping (mark 50%); AlScN's piezoelectric constants d, 13% on 7 values (mark 30%); d33 in wurtzite alloys other than AlScN, 57% on 4 values (mark 30%), which misses; their gain in d33, 37% on 6 changes with doping (mark 50%); AlN alloys' coupling, 36% on 7 values (mark 30%) and 65% on 2 changes with doping (mark 50%), which misses; AlN alloys' sound speed, 6% on 5 values (mark 7%) and 20% on 3 changes with doping (mark 50%); AlN alloys' static permittivity, 19% on 8 values (mark 20%); wurtzites' optical permittivity, 12% on 11 values (mark 10%) and 37% on 5 changes with doping (mark 50%), which misses.", "For AlN and its alloys alone, the sizes were off by these amounts: static permittivity −35 to +15% (9 values); constants e −13 to +24% (14 values); constants d −22 to +28% (9 values); coupling −4 to +94% (7 values); stiffness −16 to +14% (19 values); optical permittivity −6 to −3% (3 values).", "Most alloys' measured values are films' or resonators', and laboratories differ by up to about half, so that error may not all be the method's. Strained films, GaN's piezoelectric constants and hosts other than AlN, GaN and ZnO weren't checked against measurements.", "Against denser k-meshes, in three alloys, the semilocal permittivities, stiffnesses and e33 moved by 0.2% at most, and the shears' e by under 2%.", "In 8 polar cells VASP, along our DFT code's patterns of shifts, differed on average by 12.6% in the ions' part of ε33, 1.2% in e33 and 0.3% in C33.", "In 12 nitride alloys, the standard deviation between two or three quasi-random arrangements was 0 to 8% in e33, 1 to 12% in d33f and 0 to 5% in ε33."], "phases": {"wurtzite": {"static_permittivity_33": {"r²SCAN+rVV10": 13.75, "r²SCAN": 13.66, "PBEsol": 14.95, "LDA": 14.89, "HSE06": 13.64}, "static_permittivity_11": {"r²SCAN+rVV10": 9.31, "r²SCAN": 9.35, "PBEsol": 9.87, "LDA": 9.69, "HSE06": 9.12}, "optical_permittivity_33": {"r²SCAN+rVV10": 5.16, "r²SCAN": 5.13, "PBEsol": 5.66, "LDA": 5.61, "HSE06": 4.9}, "optical_permittivity_11": {"r²SCAN+rVV10": 4.91, "r²SCAN": 4.89, "PBEsol": 5.34, "LDA": 5.3, "HSE06": 4.67}, "e33_C_per_m2": {"r²SCAN+rVV10": 2.86, "r²SCAN": 2.73, "PBEsol": 3.07, "LDA": 3.26, "HSE06": 2.87}, "e31_C_per_m2": {"r²SCAN+rVV10": -0.81, "r²SCAN": -0.77, "PBEsol": -0.83, "LDA": -0.89, "HSE06": -0.79}, "e15_C_per_m2": {"r²SCAN+rVV10": -0.23, "r²SCAN": -0.22, "PBEsol": -0.23, "LDA": -0.24, "HSE06": -0.22}, "d33_pm_per_V": {"r²SCAN+rVV10": 30.9, "r²SCAN": 27.8, "PBEsol": 43.4, "LDA": 48.8, "HSE06": 31.4}, "d31_pm_per_V": {"r²SCAN+rVV10": -10.8, "r²SCAN": -9.7, "PBEsol": -14.9, "LDA": -16.7, "HSE06": -10.9}, "d15_pm_per_V": {"r²SCAN+rVV10": -2.2, "r²SCAN": -2.1, "PBEsol": -2.3, "LDA": -2.3, "HSE06": -2.1}, "d33f_pm_per_V": {"r²SCAN+rVV10": 15.38, "r²SCAN": 14.41, "PBEsol": 19.0, "LDA": 19.99, "HSE06": 15.63}, "e31f_C_per_m2": {"r²SCAN+rVV10": -2.86, "r²SCAN": -2.65, "PBEsol": -3.34, "LDA": -3.7, "HSE06": -2.87}, "thickness_coupling_kt2_percent": {"r²SCAN+rVV10": 26.5, "r²SCAN": 24.6, "PBEsol": 30.6, "LDA": 33.1, "HSE06": 27.1}, "C33_GPa": {"r²SCAN+rVV10": 186, "r²SCAN": 190, "PBEsol": 161, "LDA": 163, "HSE06": 184}, "C11_GPa": {"r²SCAN+rVV10": 305, "r²SCAN": 304, "PBEsol": 289, "LDA": 304, "HSE06": 307}, "C12_GPa": {"r²SCAN+rVV10": 152, "r²SCAN": 148, "PBEsol": 150, "LDA": 161, "HSE06": 150}, "C13_GPa": {"r²SCAN+rVV10": 134, "r²SCAN": 131, "PBEsol": 132, "LDA": 141, "HSE06": 133}, "C44_GPa": {"r²SCAN+rVV10": 104, "r²SCAN": 103, "PBEsol": 99, "LDA": 105, "HSE06": 106}, "sound_speed_along_c_km_per_s": {"r²SCAN+rVV10": 8.65, "r²SCAN": 8.65, "PBEsol": 8.29, "LDA": 8.38, "HSE06": 8.64}, "gap_eV": {"r²SCAN+rVV10": 3.57, "r²SCAN": 3.63, "PBEsol": 3.05, "LDA": 2.97, "HSE06": 4.48}, "lattice_constants_A": {"r²SCAN+rVV10": [3.279, 4.96], "r²SCAN": [3.28, 4.983], "PBEsol": [3.288, 4.931], "LDA": [3.266, 4.867], "HSE06": [3.28, 4.961]}, "what_explains_them_in_r²SCAN+rVV10": {"c_over_a": 1.512, "mean_u": 0.3995, "least_and_most_buckling_of_a_column_A": [0.32, 0.61], "volume_per_cation_site_A3": 23.09, "density_g_per_cm3": 3.376, "by_element": {"Al": {"coordination": 4.0, "bond_A": 1.905, "bader_charge_e": 2.49, "born_charge_11_33_e": [2.63, 2.75], "shift_against_N_pm_per_MV_per_cm": 0.29, "shift_against_N_pm_per_percent_of_strain": 1.18}, "Sc": {"coordination": 4.0, "bond_A": 2.074, "bader_charge_e": 1.89, "born_charge_11_33_e": [3.01, 3.29], "shift_against_N_pm_per_MV_per_cm": 0.51, "shift_against_N_pm_per_percent_of_strain": 2.46}, "Mg": {"coordination": 4.0, "bond_A": 2.059, "bader_charge_e": 1.7, "born_charge_11_33_e": [1.9, 2.12], "shift_against_N_pm_per_MV_per_cm": 0.37, "shift_against_N_pm_per_percent_of_strain": 1.77}, "N": {"coordination": 3.8, "bond_A": 1.947, "bader_charge_e": -2.29, "born_charge_11_33_e": [-2.75, -2.92]}, "O": {"coordination": 3.8, "bond_A": 1.995, "bader_charge_e": -1.59, "born_charge_11_33_e": [-2.25, -2.54], "shift_against_N_pm_per_MV_per_cm": 0.13, "shift_against_N_pm_per_percent_of_strain": 0.69}}, "largest_shear_stress_that_the_held_shape_leaves_GPa": 0.4, "vacancies'_and_guest_anions'_sites": [{"what": "O", "bonded_sites": ["Mg", "Sc", "Sc", "Sc"], "nearest_dopant_A": 2.0}, {"what": "O", "bonded_sites": ["Al", "Al", "Mg", "Sc"], "nearest_dopant_A": 2.0}], "effective_polar_frequency_11_33_per_cm": [611, 464], "ions'_part_of_the_permittivity_33": {"linear": 8.6, "between fields of ±1 MV/cm": 8.58}, "with_the_ions_clamped": {"e33_C_per_m2": -0.45, "C33_GPa": 350}, "ions'_part_of_e33_C_per_m2": {"linear": 3.31, "between strains of ±0.5%": 3.31}}}}, "changes": {"from": "AlN with Sc on 33.3% of the cation sites, stress-free", "the wurtzite phase's static permittivity along c": {"r²SCAN+rVV10": 0.82, "r²SCAN": 0.77, "PBEsol": 1.04, "LDA": 1.13, "HSE06": 0.86, "methods_agree_on_the_sign": "yes"}, "the wurtzite phase's e33, in C/m²": {"r²SCAN+rVV10": 0.34, "r²SCAN": 0.32, "PBEsol": 0.38, "LDA": 0.41, "HSE06": 0.34, "methods_agree_on_the_sign": "yes"}, "the wurtzite phase's d33 with its plane clamped, in pm/V": {"r²SCAN+rVV10": 3.32, "r²SCAN": 3.09, "PBEsol": 4.48, "LDA": 4.7, "HSE06": 3.46, "methods_agree_on_the_sign": "yes"}, "the wurtzite phase's thickness coupling kt², in %": {"r²SCAN+rVV10": 5.5, "r²SCAN": 5.3, "PBEsol": 6.6, "LDA": 6.7, "HSE06": 5.7, "methods_agree_on_the_sign": "yes"}, "the wurtzite phase's C33, in GPa": {"r²SCAN+rVV10": -23, "r²SCAN": -23, "PBEsol": -24, "LDA": -24, "HSE06": -24, "methods_agree_on_the_sign": "yes"}}, "r²SCAN+rVV10_structure_of_the_wurtzite_phase": {"cell_A": [[9.838, 0.0, 0.0], [0.0, 11.36, 0.0], [0.0, 0.0, 9.919]], "fractional_positions": {"Al": "0.9987 0.0105 0.0025; 0.1659 0.2427 0.0013; 0.9977 0.1594 0.2533; 0.9939 0.0064 0.5045; 0.1515 0.2537 0.5028; 0.9936 0.1670 0.7532; 0.1649 0.4120 0.7560; 0.1589 0.9254 0.2555; 0.9929 0.4973 0.5181; 0.9980 0.6704 0.7471; 0.1607 0.9225 0.7516; 0.3336 0.1698 0.2631; 0.5067 0.4082 0.2622; 0.5109 0.2478 0.5019; 0.3405 0.4952 0.0081; 0.5017 0.7463 0.9982; 0.5094 0.9207 0.2586; 0.5120 0.7509 0.5067; 0.5038 0.9123 0.7470; 0.8320 0.2459 0.0021; 0.6688 0.1610 0.2592; 0.6732 0.9974 0.5054; 0.8322 0.2449 0.5063; 0.6746 0.1603 0.7489; 0.6600 0.4976 0.0052; 0.8353 0.9215 0.2579; 0.6760 0.5041 0.4995; 0.8317 0.7510 0.5090; 0.6708 0.6734 0.7532; 0.8393 0.9224 0.7474", "Sc": "0.1613 0.4086 0.2356; 0.9950 0.4957 0.9724; 0.1634 0.7577 0.9984; 0.1577 0.7542 0.4934; 0.3345 0.9995 0.0042; 0.5024 0.2528 0.9998; 0.3360 0.9989 0.4844; 0.3288 0.1656 0.7335; 0.5053 0.4176 0.7383; 0.3394 0.6730 0.2417; 0.3293 0.4935 0.4858; 0.3328 0.6665 0.7462; 0.6697 0.9985 0.9955; 0.8307 0.4102 0.2454; 0.8313 0.7575 0.9903; 0.6680 0.6723 0.2477", "Mg": "0.9938 0.6723 0.2550; 0.8312 0.4077 0.7467", "N": "0.9968 0.0021 0.1953; 0.1653 0.2303 0.1944; 0.9944 0.1669 0.4442; 0.1413 0.4124 0.4435; 0.0009 0.0053 0.6943; 0.1457 0.2560 0.6935; 0.9986 0.1729 0.9462; 0.1818 0.4068 0.9567; 0.1657 0.7654 0.2105; 0.9826 0.6561 0.4646; 0.1485 0.9296 0.4436; 0.0079 0.5038 0.7147; 0.1552 0.7599 0.7087; 0.9985 0.6682 0.9377; 0.1547 0.9325 0.9426; 0.3378 0.0038 0.2263; 0.5026 0.2454 0.2144; 0.3305 0.1867 0.4590; 0.5210 0.4117 0.4578; 0.3342 0.9847 0.6978; 0.5169 0.2420 0.6938; 0.3260 0.1704 0.9430; 0.5000 0.4267 0.9453; 0.3463 0.4869 0.2085; 0.5044 0.7691 0.1868; 0.3476 0.6743 0.4580; 0.5205 0.9092 0.4482; 0.3210 0.4892 0.6941; 0.5150 0.7516 0.6959; 0.3407 0.6576 0.9651; 0.5000 0.9018 0.9360; 0.6693 0.0022 0.2073; 0.8330 0.2337 0.1955; 0.6697 0.1614 0.4500; 0.8320 0.4131 0.4635; 0.6687 0.9965 0.6992; 0.8323 0.2347 0.6930; 0.6762 0.1698 0.9388; 0.8137 0.4076 0.9611; 0.6547 0.4933 0.1968; 0.8320 0.7674 0.1958; 0.6714 0.6663 0.4582; 0.8361 0.9168 0.4530; 0.8327 0.7546 0.7052; 0.6565 0.6564 0.9439; 0.8489 0.9305 0.9350", "O": "0.9951 0.5051 0.1839; 0.6751 0.5188 0.6879"}}, "run_times": ["one phase's search with PET-MAD, and its r²SCAN+rVV10 relaxations in our DFT code, 2 runs (96 atoms): 716 to 1,787 s each on 8 vCPUs (Intel Xeon).", "r²SCAN+rVV10 relaxations and responses to fields and strains, for 1 phase, in our DFT code (96 atoms): 1,036 s on 16 vCPUs (Intel Xeon).", "the phases relaxed again in r²SCAN, in our DFT code, with steps from PET-MAD (96 atoms): 132 s on 8 vCPUs (Intel Xeon).", "r²SCAN relaxations and responses to fields and strains, for 1 phase, in our DFT code (96 atoms): 1,441 s on 16 vCPUs (AMD EPYC 9755).", "the phases relaxed again in PBEsol, in our DFT code, with steps from PET-MAD (96 atoms): 65 s on 8 vCPUs (Intel Xeon).", "PBEsol relaxations and responses to fields and strains, for 1 phase, in our DFT code (96 atoms): 926 s on 16 vCPUs (Intel Xeon).", "the phases relaxed again in LDA, in our DFT code, with steps from PET-MAD (96 atoms): 31 s on 8 vCPUs (AMD EPYC).", "LDA relaxations and responses to fields and strains, for 1 phase, in our DFT code (96 atoms): 557 s on 16 vCPUs (AMD EPYC 9755).", "HSE06 relaxations and responses to fields and strains, for 1 phase, in our DFT code (96 atoms): 5,985 s on 16 vCPUs (Intel Xeon 6975P-C)."]}